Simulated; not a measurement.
{"formula": "B4C", "space_group": "Cm", "property": "point defect", "of": {"defect": "S on C's site", "site": ["C", "2a", 0.1965, 0, 0.9945]}, "method": {"name": "DD-RSH-CAM supercell at one k-point, with the atoms relaxed from where r²SCAN left them after a search in PBEsol, and corrected for its size, with r²SCAN's changes of energy in a larger supercell of 315 atoms", "program": "VASP 6.6.1, with our DFT code for the band gap and the permittivities, and pydefect 0.10.1 for the correction", "known_error": "This sort of defect wasn't checked systematically, but donors' levels deeper than 0.1 eV were 0.4 eV from measured ones on average, and anion vacancies' 0.2 eV; those tests had no larger supercell and no relaxation in the hybrid. This method failed a later check on impurities of many sorts, though it would have passed without the cases in Ge. It missed 6 of 24 measured levels, and we allowed at most a fifth. With each missed one put at a band edge, it was off by 19% of the gap on average, and a guess of mid-gap by 28%. That leaves out 82 more, which it hadn't settled or hadn't been run for. Of the 17 in hosts other than Ge it missed 3, and was off by 14%, against that guess's 25%."}, "notes": ["Only the nearest neighbours are listed, so longer bonds may be left out. An element's sites are numbered in the order in which the structure lists them.", "The remaining notes are on the crystal's structure and ground state.", "The gap in r²SCAN is typically 20 to 30% too narrow, by our tests."], "caution": "Some of these results are doubtful; see the notes after them.", "values": {"host_band_gap_eV": 4.03, "stable_charges": [2, 0, -1, -2], "transition_levels": [{"charges": "+2/0", "above_valence_band_eV": 1.96, "below_conduction_band_eV": 2.06}, {"charges": "0/-1", "above_valence_band_eV": 3.19, "below_conduction_band_eV": 0.84}, {"charges": "-1/-2", "above_valence_band_eV": 3.39, "below_conduction_band_eV": 0.63}]}, "structure": {"cell": {"a": 8.753, "b": 5.594, "c": 5.045, "beta": 118.8}, "sites": [["B", "2a", 0, 0, 0], ["B", "2a", 0.1853, 0, 0.6569], ["B", "2a", 0.3835, 0, 0.6313], ["B", "2a", 0.694, 0, 0.8085], ["B", "4b", 0.0249, 0.1625, 0.324], ["B", "4b", 0.1327, 0.2567, 0.1186], ["B", "4b", 0.251, 0.2543, 0.5142], ["B", "4b", 0.3567, 0.161, 0.3041], ["C", "2a", 0.1965, 0, 0.9945], ["C", "2a", 0.5729, 0, 0.9234], ["C", "2a", 0.8176, 0, 0.701]], "relaxed_in": "r²SCAN", "starting_structure": "a calculated one from the Alexandria database"}, "ground_state": {"method": "r²SCAN", "program": "our DFT code", "energy_above_hull_meV_per_atom": 0, "magnetic_order": "none"}, "notes_on_the_results": {"notes": ["Charges from +2 to −2 were calculated, in a supercell of 120 atoms whose images lie 10.1 Å apart. There, at one mean-value k-point, away from Γ, VASP relaxed 54 defect structures with PBEsol, and then, with r²SCAN, the best at each charge that the defect held. A relaxation stops, often at its first step in the second functional, once it is predicted to gain under 4 meV more in the first or 8 meV in the second, and that gain is counted. One that runs out of steps may have up to 50 meV left. The size correction (after Kumagai and Oba) uses a static permittivity of 7.3 to 8.2 by axis. Each of three sites of C had its own search through the charges. The numbers here are for the site C1, on which the defect costs least in r²SCAN, to within 0.05 eV, at a charge of 0.", "VASP then relaxed the perfect cell and five of the defect's structures in DD-RSH-CAM, on the same lattice. The perfect cell's atoms hardly moved. The valence-band top is the perfect cell's highest level, moved by r²SCAN's step from its k-point to the true top. The gap of 4.03 eV is DD-RSH-CAM's by our DFT code on r²SCAN's structure, less the 0.01 eV by which relaxing narrowed it at the cell's k-point. DD-RSH-CAM's share of exact exchange falls from 100% at short range to 15% at long range, which is the inverse of the crystal's electronic permittivity, and is half way between at 0.3 Å.", "With r²SCAN, VASP also relaxed the states that are stable or nearly so in a larger supercell, of 315 atoms whose images lie 13.3 Å apart, and corrected them likewise. That changed their energies by −0.08 eV at +2, −0.04 eV at +1, −0.08 eV at 0, −0.05 eV at −1 and −0.01 eV at −2. DD-RSH-CAM wasn't run in that cell, and its energies at those charges are given the same changes.", "As the Fermi level rises through the gap, the defect's charge goes from +2 to 0, then −1, then −2. (+2/0) lies 1.96 eV above the valence-band top and 2.06 eV below the conduction-band bottom. It takes more than one electron at once (negative U), and there the charge +1 lies 0.37 eV higher. (0/−1) lies 3.19 eV above the valence-band top and 0.84 eV below the conduction-band bottom. (−1/−2) lies 3.39 eV above the valence-band top and 0.63 eV below the conduction-band bottom.", "Counting from the valence-band top, the study from r²SCAN's energies, in HSE06's gap of 3.8 eV, has (+2/0) at 1.89 eV; (0/−1) at 3.06 eV; (−1/−2) at 3.35 eV. That puts (+2/0) 1.91 eV, (0/−1) 0.74 eV and (−1/−2) 0.45 eV below HSE06's conduction-band bottom.", "At a charge of +2, it has 6 B at 1.84 to 1.99 Å, where C had 6 B at 1.66 to 1.76 Å. At a charge of 0, it has 5 B at 1.79 to 2.05 Å, where C had 6 B at 1.66 to 1.76 Å (of which 2 B are now 2.39 to 2.46 Å away), and lies 0.6 Å off the site. At a charge of −1, with one unpaired electron and 56% of the atoms' spin on one S and five B, it has 5 B at 1.77 to 2.09 Å, where C had 6 B at 1.66 to 1.76 Å (of which 2 B are now 2.45 to 2.54 Å away), and lies 0.7 Å off the site. At a charge of −2, it has 4 B at 1.77 to 1.87 Å, where C had 6 B at 1.66 to 1.76 Å (of which 3 B are now 2.45 to 2.67 Å away), and lies 0.9 Å off the site.", "The defect's own relaxation in DD-RSH-CAM gained 0.00 eV at +2, 0.01 eV at +1, 0.01 eV at 0, 0.01 eV at −1 and 0.01 eV at −2.", "The following capture's numbers are only for information, and aren't settled, since one of its two states isn't counted as stable. At a charge of +1 the defect can capture a hole from the valence-band top, which frees 2.33 eV. The atoms then move, by 1.0 amu^½ Å in mass-weighted distance, and give 0.41 eV to phonons, so the emission peaks at 1.93 eV. Of that relaxation, 0.06 eV is the correction for the cell's size, mostly for the ions' polarisation beyond it. The motion and its forces are only those within the cell. By the forces that set off that motion, the phonons' mean energy is 77 meV, and so the Huang–Rhys factor is 5.3. That makes the band 0.42 eV wide at half its height in the cold, and 0.44 eV at 300 K. The two states' parabolas cross 2.3 eV up, which is the classical barrier to capture without light. Any error in DD-RSH-CAM's gap passes into these energies. This capture is at the level (+2/+1), 2.33 eV above the valence-band top and 1.69 eV below the conduction-band bottom. That isn't among the levels above, since the state at a charge of +1 misses being stable by 0.37 eV where it comes nearest. In that state, with one unpaired electron and 43% of the atoms' spin on one S and two B, it has 6 B at 1.79 to 2.12 Å, where C had 6 B at 1.66 to 1.76 Å.", "The levels on the other sites are only for information, and are from r²SCAN's energies in the first supercell, counted from HSE06's valence-band top. On C2 it costs 0.11 eV less in mid-gap, and has (+2/+1) at 1.84 eV; (+1/0) at 3.04 eV. On C3 it costs 0.05 eV less in mid-gap, and has (+2/+1) at 1.67 eV; (+1/0) at 2.90 eV.", "The charge −1 is stable by only 0.10 eV, which is within this method's error, so it may not be stable at all.", "The functionals r²SCAN, HSE06 and DD-RSH-CAM agree that this defect can turn positive (a donor level) or negative (an acceptor level), and that it is stable at a charge of +2, 0, −1 and −2. A level counts here however deep it is, and needn't dope the crystal. Of the levels that can be compared, (−1/−2) differs most: r²SCAN, HSE06 and DD-RSH-CAM put it 88%, 86% and 84% of the way up their gaps, and differ by 4% of the gap. These results aren't independent: each hybrid starts from r²SCAN's structures and spins and tries no other charge, and r²SCAN takes HSE06's band edges."]}, "run_times": {"this_property": ["Our DFT code, r²SCAN DFPT permittivity and Born charges with their ground state (15 atoms, 80 k-points, further k-points of its own for the field's response): 8 s on 16 vCPUs (AMD EPYC).", "Our DFT code, RPA@r²SCAN dielectric matrix at one q-point with its ground state (15 atoms, 4 k-points, 972 empty bands, 150 eV screening cutoff): 7 s on 16 vCPUs (AMD EPYC).", "Our DFT code, DD-RSH-CAM single point (15 atoms, 60 k-points): 17 s on 16 vCPUs (AMD EPYC).", "Our DFT code, DD-RSH-CAM's screened stand-in single point with band energies (15 atoms, 60 k-points, bands at 4 k-points): 29 s on 16 vCPUs (AMD EPYC).", "Our DFT code, r²SCAN single point (15 atoms, 80 k-points): 5 s on 4 vCPUs (AMD EPYC).", "Our DFT code, HSE06 single point with band energies (15 atoms, 60 k-points, bands at 4 k-points): 23 s on 16 vCPUs (AMD EPYC).", "Our DFT code, r²SCAN single point with band energies (15 atoms, 180 k-points, bands at 4 k-points): 7 s on 4 vCPUs (AMD EPYC).", "Our DFT code, r²SCAN DFPT Γ-point phonons, permittivity and Born charges with their ground state (15 atoms, 80 k-points, further k-points of its own for the field's response): 17 s on 16 vCPUs (AMD EPYC).", "pydefect, finite-size charge corrections, 47 runs: 2 to 5 s each on 4 vCPUs, summing to 1.9 min.", "Its runs, timed or not, include those on the perfect crystal, and the semilocal search for the defect's structures."]}}